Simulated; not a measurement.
{"formula": "Ta2N", "space_group": "P-31m", "property": "dilute substitutional solute", "of": {"solute": "Hf", "on_the_site_of": "Ta"}, "method": {"name": "r²SCAN supercell, relaxed in a fixed cell and corrected for its strain", "program": "dft", "known_error": "In pure non-magnetic metals, plain r²SCAN missed 22 measured heats of solution by 0.13 eV on average and up to 0.5, 32 changes of volume by 0.6 Å³ and up to 3.8, with transition metals' the worst, and 18 bindings with a vacancy by 0.07 eV and up to 0.2, and all three heats at saturation were 0.3 to 0.7 eV too high; no compound was checked."}, "notes": ["One atom of Hf took the place of one of Ta in a supercell of 72 atoms that repeats every 9.9 Å, and the atoms were relaxed in the fixed cell.", "No site between the atoms was calculated. Each relaxation kept its starting symmetry, so a lower form with less would have been missed. Zero-point motion and the entropy of vibrations are left out.", "The values leave out spin–orbit coupling."], "values": {"replaces": "Ta", "heat_of_solution_from_its_element_eV": -1.07, "chemical_potential_of_the_replaced_atom_for_that_heat_from_its_element_eV": -0.39, "heat_of_solution_at_saturation_eV": 0.06, "change_of_volume_Å3_per_solute_atom": 2.3}, "structure": {"cell": {"a": 5.292, "c": 4.928}, "sites": [["Ta", "6k", 0.3333, 0, 0.2466], ["N", "1a", 0, 0, 0], ["N", "2d", "1/3", "2/3", 0.5]], "relaxed_in": "r²SCAN", "starting_structure": "a calculated one from the Materials Project"}, "ground_state": {"method": "r²SCAN", "program": "dft", "energy_above_hull_meV_per_atom": 0, "magnetic_order": "none"}, "notes_on_the_results": {"notes": ["Its heat of solution on Ta is −1.07 eV, counted from hcp Hf (space group P6_3/mmc), so dissolving it gives off heat. That is for the growth of the host that favours the solute most, with a chemical potential, counted from the element at 0 K, of −0.39 eV for Ta, in equilibrium with solid TaN from the Materials Project. At saturation the heat on Ta is 0.06 eV, with chemical potentials, counted from the elements at 0 K, of −0.75 eV for Hf and −0.01 eV for Ta, in equilibrium with solid Ta₈N from our own calculations and solid HfN from OQMD. The higher that is, the less dissolves there. The other elements' sites weren't calculated, and may be cheaper.", "Relaxing moves the nearest atoms: 3 N by 0.03 Å outwards on average. By the cell's stress and the host's bulk modulus, each atom of Hf would swell the crystal by 2.3 Å³, or 17% of a mean atom's volume. No moment was put on the solute."]}, "run_times": {"this_property": ["Choice of a supercell: 2 s on 16 vCPUs (Intel Xeon).", "r²SCAN single point, 3 runs (9 atoms, 1,200 k-points): 18 to 19 s each on 4 vCPUs (AMD EPYC), summing to 55 s.", "r²SCAN single point, 2 runs (72 atoms): 1.8 min (3×3×3 k-mesh, spin-polarised) and 4.0 min (150 k-points) on 16 vCPUs (AMD EPYC).", "r²SCAN relaxation in a fixed cell, 2 runs (72 atoms, 3×3×3 k-mesh): 81 s (4 steps) and 2.0 min (5 steps) on 16 vCPUs (AMD EPYC).", "Together these used 2.5 vCPU-hours.", "Its runs, timed or not, include those on the perfect crystal, but not any shared ones behind its elements' energies and its competing phases."]}}